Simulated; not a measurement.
{"formula": "Sr2YCu2AlO7", "space_group": "Ima2", "property": "electronic permittivity and Born charges", "method": {"name": "HSE06 perturbation theory, with the ions held, on the structure from r²SCAN, in its magnetic order", "program": "dft", "known_error": "In our tests of HSE06 on 15 magnetic insulators, beside four in which it gave no value or didn't finish, the electronic permittivity was typically 6% from the measured one, and no crystal's mean error was much over 10%, except in two compounds of Eu, whose values were 20 and 51% too high."}, "notes": ["The indices and the reflectance, at normal incidence, hold well below the gap and above the vibrations, and the polarisability is by Clausius and Mossotti's relation. A single permittivity is a mean over directions, and the single index and the reflectance follow from the mean electronic permittivity. The principal indices are listed lowest first, and the birefringence is their spread.", "Tensors have x along a and y in the plane of a and b, and a Born tensor is that of the atom at its site's listed position, with a row for each direction of the field. An element's sites are numbered in the structure's order.", "The structure's stability wasn't tested in HSE06.", "The remaining notes are on the crystal's structure and ground state.", "A non-collinear magnetic order, of which none was calculated, may be lower.", "r²SCAN can choose the wrong magnetic order, or give one to a crystal that really has none."], "caution": "Some of these results are doubtful; see the notes after them.", "structure": {"cell": {"a": 22.528, "b": 5.487, "c": 5.359}, "sites": [["Sr", "8c", 0.1528, 0.0173, 0], ["Y", "4a", 0, 0, 0.0027], ["Cu", "8c", 0.0729, -0.0006, 0.5035], ["Al", "4b", 0.25, 0.5742, 0.9665], ["O", "4b", 0.25, 0.6476, 0.6407], ["O", "8c", 0.0626, 0.2451, 0.249], ["O", "8c", 0.0659, 0.7459, 0.2578], ["O", "8c", 0.1799, 0.0514, 0.5239]], "relaxed_in": "r²SCAN", "starting_structure": "a calculated one from the Materials Project"}, "values": {"electronic_permittivity": 4.0, "refractive_index": 2.0, "principal_refractive_indices": [1.869, 2.051, 2.073], "birefringence": 0.203, "reflectance_below_the_gap": 0.111, "electronic_polarisability_Å3_per_formula_unit": 19.8, "electronic_permittivity_tensor": [[3.49, 0, 0], [0, 4.3, 0], [0, 0, 4.21]], "born_charges_e": [{"site": "Sr", "mean": 2.53, "tensor": [[2.6, -0.08, 0.08], [-0.06, 2.53, -0.02], [0.05, -0.02, 2.45]]}, {"site": "Y", "mean": 3.66, "tensor": [[3.41, 0.05, 0], [0.05, 3.83, 0], [0, 0, 3.75]]}, {"site": "Cu", "mean": 1.95, "tensor": [[1.12, 0.03, 0.02], [-0.01, 2.45, -0.01], [0.01, 0.01, 2.28]]}, {"site": "Al", "mean": 2.57, "tensor": [[3.06, 0, 0], [0, 2.22, 0.05], [0, 0.1, 2.44]]}, {"site": "O1", "mean": -2.09, "tensor": [[-2.22, 0, 0], [0, -1.86, 0.35], [0, 0.36, -2.18]]}, {"site": "O2", "mean": -2.21, "tensor": [[-1.67, -0.02, -0.02], [-0.02, -2.54, 0.33], [-0.02, 0.33, -2.43]]}, {"site": "O3", "mean": -2.17, "tensor": [[-1.6, -0.01, 0.01], [-0.01, -2.51, -0.34], [0.02, -0.37, -2.4]]}, {"site": "O4", "mean": -2.17, "tensor": [[-2.58, 0.32, 0.09], [0.3, -2.01, -0.01], [0.12, -0.01, -1.91]]}]}, "ground_state": {"method": "r²SCAN", "program": "dft", "energy_above_hull_meV_per_atom": 7, "magnetic_order": "antiferromagnetic"}, "notes_on_the_results": {"notes": ["Where the gap without exact exchange is narrow or closed, as it is here, HSE06's electronic permittivity can be far off.", "The remaining notes are on the crystal's structure and ground state.", "Without a U, the gap in r²SCAN of a compound with moments on an open d shell can be several times too narrow."]}, "run_times": {"this_property": ["HSE06 single point (26 atoms, 25 k-points, spin-polarised): 2.2 min on 16 vCPUs (Intel Xeon).", "HSE06 DFPT permittivity and Born charges with their ground state (26 atoms, 25 k-points, further k-points of its own for the field's response, spin-polarised): 24 min on 32 vCPUs (Intel Xeon).", "Together these used 14 vCPU-hours."]}}